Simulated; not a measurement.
{"series": "A free film of a compound in the phase polar orthorhombic (Pca2₁) with (101) faces, 4 layers of cations thick, in a 1×2 cell, at its crystal's own lattice, with 1 × (O²⁻ added on the polarisation's positive face and O²⁻ taken off on its negative one) in the cell", "what_changes": "the compound", "about": "These values are gathered from the members' own records, and the series may have further members that aren't given here. A pair of members is compared in the methods that have both. The methods disagree on it if two put it in opposite orders, each by more than any stated margin, and it's otherwise too close to tell if one is within that margin. Signs are counted likewise. A percentage is null where the mean size is within the margin. Agreement between methods doesn't show that they're right.", "quantities": [{"quantity": "the mean surface energy of its two faces, in J/m²", "methods_and_checks": ["Single points, in VASP unless another code is named, on r²SCAN+rVV10 structures that the learned potential PET-MAD searched, at 0 K with static nuclei. One-shot HSE06 is HSE06's energy and levels on r²SCAN+rVV10's orbitals, without self-consistency. It hasn't been checked against measurements. A search with twice the effort, from another seed, found a lower form, by over 0.02 J/m², in 3 of 34 films with an ending or moved ions that keep their phase. The largest gain was 0.09 J/m², or 8% of their mean surface energy. The records give the forms so found, but a film with no such start may have missed as much."], "members": [{"member": "HfO2", "note": "A film that we count as having left this phase is 0.14 J/m² lower in r²SCAN+rVV10. Any faces with which it leaves its phase are passed over, so its faces needn't be those that it has at other thicknesses. The bare film that its change counts from is only metastable, 0.19 J/m² over one that has left the phase, in r²SCAN+rVV10. Its polar shift is only rough, and can be off by up to 40% of the crystal's. It's taken from its middle cations' bonded anions alone, as the film is too thin or too rearranged for their whole cages.", "r²SCAN+rVV10": 2.119, "r²SCAN": 1.866, "PBEsol": 1.744, "LDA": 2.001, "one-shot HSE06": 1.725, "HSE06": 1.719}, {"member": "ZrO2", "note": "A film that we count as having left this phase is 0.12 J/m² lower in r²SCAN+rVV10. Any faces with which it leaves its phase are passed over, so its faces needn't be those that it has at other thicknesses. The bare film that its change counts from is only metastable, 0.19 J/m² over one that has left the phase, in r²SCAN+rVV10. Its polar shift is only rough, and can be off by up to 40% of the crystal's. It's taken from its middle cations' bonded anions alone, as the film is too thin or too rearranged for their whole cages.", "r²SCAN+rVV10": 1.914, "r²SCAN": 1.683, "PBEsol": 1.59, "LDA": 1.846, "one-shot HSE06": 1.586, "HSE06": 1.584}, {"member": "Hf0.5Zr0.5O2", "note": "A film that we count as having left this phase is 0.11 J/m² lower in r²SCAN+rVV10. Any faces with which it leaves its phase are passed over, so its faces needn't be those that it has at other thicknesses. The bare film that its change counts from is only metastable, 0.17 J/m² over one that has left the phase, in r²SCAN+rVV10. Its polar shift is only rough, and can be off by up to 40% of the crystal's. It's taken from its middle cations' bonded anions alone, as the film is too thin or too rearranged for their whole cages.", "r²SCAN+rVV10": 2.007, "r²SCAN": 1.765, "PBEsol": 1.662, "LDA": 1.919, "one-shot HSE06": 1.649, "HSE06": 1.644}], "agreement": {"margin": 0.02, "all methods": {"on_each_member's_sign": {"agree": 3, "disagree": 0}, "on_each_pair's_order": {"agree": 3, "disagree": 0}}, "r²SCAN against r²SCAN+rVV10": {"on_each_member's_sign": {"agree": 3, "disagree": 0}, "on_each_pair's_order": {"agree": 3, "disagree": 0}, "mean_difference": -0.242, "mean_absolute_difference_as_percent_of_the_mean_size": 12.0, "mean_absolute_difference_in_changes_between_members_as_percent_of_their_mean_size": 10.7}, "PBEsol against r²SCAN+rVV10": {"on_each_member's_sign": {"agree": 3, "disagree": 0}, "on_each_pair's_order": {"agree": 3, "disagree": 0}, "mean_difference": -0.348, "mean_absolute_difference_as_percent_of_the_mean_size": 17.3, "mean_absolute_difference_in_changes_between_members_as_percent_of_their_mean_size": 24.9}, "LDA against r²SCAN+rVV10": {"on_each_member's_sign": {"agree": 3, "disagree": 0}, "on_each_pair's_order": {"agree": 3, "disagree": 0}, "mean_difference": -0.0913, "mean_absolute_difference_as_percent_of_the_mean_size": 4.5, "mean_absolute_difference_in_changes_between_members_as_percent_of_their_mean_size": 24.4}, "one-shot HSE06 against r²SCAN+rVV10": {"on_each_member's_sign": {"agree": 3, "disagree": 0}, "on_each_pair's_order": {"agree": 3, "disagree": 0}, "mean_difference": -0.36, "mean_absolute_difference_as_percent_of_the_mean_size": 17.9, "mean_absolute_difference_in_changes_between_members_as_percent_of_their_mean_size": 32.2}, "HSE06 against r²SCAN+rVV10": {"on_each_member's_sign": {"agree": 3, "disagree": 0}, "on_each_pair's_order": {"agree": 3, "disagree": 0}, "mean_difference": -0.364, "mean_absolute_difference_as_percent_of_the_mean_size": 18.1, "mean_absolute_difference_in_changes_between_members_as_percent_of_their_mean_size": 34.1}}}, {"quantity": "the film's energy over the compound's usual crystal, in meV per cation", "methods_and_checks": ["Single points, in VASP unless another code is named, on r²SCAN+rVV10 structures that the learned potential PET-MAD searched, at 0 K with static nuclei. One-shot HSE06 is HSE06's energy and levels on r²SCAN+rVV10's orbitals, without self-consistency. It hasn't been checked against measurements. A search with twice the effort, from another seed, found a lower form, by over 0.02 J/m², in 3 of 34 films with an ending or moved ions that keep their phase. The largest gain was 0.09 J/m², or 8% of their mean surface energy. The records give the forms so found, but a film with no such start may have missed as much."], "members": [{"member": "HfO2", "note": "A film that we count as having left this phase is 0.14 J/m² lower in r²SCAN+rVV10. Any faces with which it leaves its phase are passed over, so its faces needn't be those that it has at other thicknesses. The bare film that its change counts from is only metastable, 0.19 J/m² over one that has left the phase, in r²SCAN+rVV10. Its polar shift is only rough, and can be off by up to 40% of the crystal's. It's taken from its middle cations' bonded anions alone, as the film is too thin or too rearranged for their whole cages.", "r²SCAN+rVV10": 1248.2, "r²SCAN": 1121.3, "PBEsol": 1050.4, "LDA": 1185.0, "one-shot HSE06": 1051.4, "HSE06": 1048.6}, {"member": "ZrO2", "note": "A film that we count as having left this phase is 0.12 J/m² lower in r²SCAN+rVV10. Any faces with which it leaves its phase are passed over, so its faces needn't be those that it has at other thicknesses. The bare film that its change counts from is only metastable, 0.19 J/m² over one that has left the phase, in r²SCAN+rVV10. Its polar shift is only rough, and can be off by up to 40% of the crystal's. It's taken from its middle cations' bonded anions alone, as the film is too thin or too rearranged for their whole cages.", "r²SCAN+rVV10": 1142.4, "r²SCAN": 1023.6, "PBEsol": 972.0, "LDA": 1107.9, "one-shot HSE06": 979.9, "HSE06": 979.1}, {"member": "Hf0.5Zr0.5O2", "note": "A film that we count as having left this phase is 0.11 J/m² lower in r²SCAN+rVV10. Any faces with which it leaves its phase are passed over, so its faces needn't be those that it has at other thicknesses. The bare film that its change counts from is only metastable, 0.17 J/m² over one that has left the phase, in r²SCAN+rVV10. Its polar shift is only rough, and can be off by up to 40% of the crystal's. It's taken from its middle cations' bonded anions alone, as the film is too thin or too rearranged for their whole cages.", "r²SCAN+rVV10": 1191.5, "r²SCAN": 1068.3, "PBEsol": 1009.7, "LDA": 1145.5, "one-shot HSE06": 1013.0, "HSE06": 1010.9}], "agreement": {"margin": 3.0, "all methods": {"on_each_member's_sign": {"agree": 3, "disagree": 0}, "on_each_pair's_order": {"agree": 3, "disagree": 0}}, "r²SCAN against r²SCAN+rVV10": {"on_each_member's_sign": {"agree": 3, "disagree": 0}, "on_each_pair's_order": {"agree": 3, "disagree": 0}, "mean_difference": -123.0, "mean_absolute_difference_as_percent_of_the_mean_size": 10.3, "mean_absolute_difference_in_changes_between_members_as_percent_of_their_mean_size": 7.7}, "PBEsol against r²SCAN+rVV10": {"on_each_member's_sign": {"agree": 3, "disagree": 0}, "on_each_pair's_order": {"agree": 3, "disagree": 0}, "mean_difference": -183.0, "mean_absolute_difference_as_percent_of_the_mean_size": 15.4, "mean_absolute_difference_in_changes_between_members_as_percent_of_their_mean_size": 25.9}, "LDA against r²SCAN+rVV10": {"on_each_member's_sign": {"agree": 3, "disagree": 0}, "on_each_pair's_order": {"agree": 3, "disagree": 0}, "mean_difference": -47.9, "mean_absolute_difference_as_percent_of_the_mean_size": 4.0, "mean_absolute_difference_in_changes_between_members_as_percent_of_their_mean_size": 27.1}, "one-shot HSE06 against r²SCAN+rVV10": {"on_each_member's_sign": {"agree": 3, "disagree": 0}, "on_each_pair's_order": {"agree": 3, "disagree": 0}, "mean_difference": -179.0, "mean_absolute_difference_as_percent_of_the_mean_size": 15.0, "mean_absolute_difference_in_changes_between_members_as_percent_of_their_mean_size": 32.4}, "HSE06 against r²SCAN+rVV10": {"on_each_member's_sign": {"agree": 3, "disagree": 0}, "on_each_pair's_order": {"agree": 3, "disagree": 0}, "mean_difference": -181.0, "mean_absolute_difference_as_percent_of_the_mean_size": 15.2, "mean_absolute_difference_in_changes_between_members_as_percent_of_their_mean_size": 34.3}}}, {"quantity": "the film's gap, in eV", "methods_and_checks": ["Single points, in VASP unless another code is named, on r²SCAN+rVV10 structures that the learned potential PET-MAD searched, at 0 K with static nuclei. One-shot HSE06 is HSE06's energy and levels on r²SCAN+rVV10's orbitals, without self-consistency. The crystals' ionisation energies in HSE06, one-shot or self-consistent, against 9 from photoemission on oxides and GaN: 7% off on average (our mark is 10%), and 3 are too large in size; the changes between them are 71% off (mark 50%), and 24 of 27 go the right way. This missed our marks. A search with twice the effort, from another seed, found a lower form, by over 0.02 J/m², in 3 of 34 films with an ending or moved ions that keep their phase. The largest gain was 0.09 J/m², or 8% of their mean surface energy. The records give the forms so found, but a film with no such start may have missed as much. One-shot gaps are wider than self-consistent ones by 10% in TiO2, 32% in CeO2, and within 5% of them in our other compounds that had both."], "members": [{"member": "HfO2", "note": "A film that we count as having left this phase is 0.14 J/m² lower in r²SCAN+rVV10. Any faces with which it leaves its phase are passed over, so its faces needn't be those that it has at other thicknesses. The bare film that its change counts from is only metastable, 0.19 J/m² over one that has left the phase, in r²SCAN+rVV10. Its polar shift is only rough, and can be off by up to 40% of the crystal's. It's taken from its middle cations' bonded anions alone, as the film is too thin or too rearranged for their whole cages.", "r²SCAN+rVV10": 3.32, "one-shot HSE06": 4.41, "HSE06": 4.3}, {"member": "ZrO2", "note": "A film that we count as having left this phase is 0.12 J/m² lower in r²SCAN+rVV10. Any faces with which it leaves its phase are passed over, so its faces needn't be those that it has at other thicknesses. The bare film that its change counts from is only metastable, 0.19 J/m² over one that has left the phase, in r²SCAN+rVV10. Its polar shift is only rough, and can be off by up to 40% of the crystal's. It's taken from its middle cations' bonded anions alone, as the film is too thin or too rearranged for their whole cages.", "r²SCAN+rVV10": 3.44, "one-shot HSE06": 4.56, "HSE06": 4.42}, {"member": "Hf0.5Zr0.5O2", "note": "A film that we count as having left this phase is 0.11 J/m² lower in r²SCAN+rVV10. Any faces with which it leaves its phase are passed over, so its faces needn't be those that it has at other thicknesses. The bare film that its change counts from is only metastable, 0.17 J/m² over one that has left the phase, in r²SCAN+rVV10. Its polar shift is only rough, and can be off by up to 40% of the crystal's. It's taken from its middle cations' bonded anions alone, as the film is too thin or too rearranged for their whole cages.", "r²SCAN+rVV10": 3.43, "one-shot HSE06": 4.53, "HSE06": 4.41}], "agreement": {"margin": 0.05, "all methods": {"on_each_member's_sign": {"agree": 3, "disagree": 0}, "on_each_pair's_order": {"agree": 2, "disagree": 0, "too_close_to_tell": 1}}, "one-shot HSE06 against r²SCAN+rVV10": {"on_each_member's_sign": {"agree": 3, "disagree": 0}, "on_each_pair's_order": {"agree": 2, "disagree": 0, "too_close_to_tell": 1}, "mean_difference": 1.1, "mean_absolute_difference_as_percent_of_the_mean_size": 32.5, "mean_absolute_difference_in_changes_between_members_as_percent_of_their_mean_size": 25.0}, "HSE06 against r²SCAN+rVV10": {"on_each_member's_sign": {"agree": 3, "disagree": 0}, "on_each_pair's_order": {"agree": 2, "disagree": 0, "too_close_to_tell": 1}, "mean_difference": 0.98, "mean_absolute_difference_as_percent_of_the_mean_size": 28.9, "mean_absolute_difference_in_changes_between_members_as_percent_of_their_mean_size": 0.0}}}, {"quantity": "the crystal's ionisation energy through the film's faces, as their mean, in eV", "methods_and_checks": ["Single points, in VASP unless another code is named, on r²SCAN+rVV10 structures that the learned potential PET-MAD searched, at 0 K with static nuclei. One-shot HSE06 is HSE06's energy and levels on r²SCAN+rVV10's orbitals, without self-consistency. The crystals' ionisation energies in HSE06, one-shot or self-consistent, against 9 from photoemission on oxides and GaN: 7% off on average (our mark is 10%), and 3 are too large in size; the changes between them are 71% off (mark 50%), and 24 of 27 go the right way. This missed our marks. A search with twice the effort, from another seed, found a lower form, by over 0.02 J/m², in 3 of 34 films with an ending or moved ions that keep their phase. The largest gain was 0.09 J/m², or 8% of their mean surface energy. The records give the forms so found, but a film with no such start may have missed as much. One-shot gaps are wider than self-consistent ones by 10% in TiO2, 32% in CeO2, and within 5% of them in our other compounds that had both."], "members": [{"member": "HfO2", "note": "A film that we count as having left this phase is 0.14 J/m² lower in r²SCAN+rVV10. Any faces with which it leaves its phase are passed over, so its faces needn't be those that it has at other thicknesses. The bare film that its change counts from is only metastable, 0.19 J/m² over one that has left the phase, in r²SCAN+rVV10. Its polar shift is only rough, and can be off by up to 40% of the crystal's. It's taken from its middle cations' bonded anions alone, as the film is too thin or too rearranged for their whole cages.", "r²SCAN+rVV10": 7.04, "one-shot HSE06": 7.79, "HSE06": 7.75}, {"member": "ZrO2", "note": "A film that we count as having left this phase is 0.12 J/m² lower in r²SCAN+rVV10. Any faces with which it leaves its phase are passed over, so its faces needn't be those that it has at other thicknesses. The bare film that its change counts from is only metastable, 0.19 J/m² over one that has left the phase, in r²SCAN+rVV10. Its polar shift is only rough, and can be off by up to 40% of the crystal's. It's taken from its middle cations' bonded anions alone, as the film is too thin or too rearranged for their whole cages.", "r²SCAN+rVV10": 6.86, "one-shot HSE06": 7.61, "HSE06": 7.57}, {"member": "Hf0.5Zr0.5O2", "note": "A film that we count as having left this phase is 0.11 J/m² lower in r²SCAN+rVV10. Any faces with which it leaves its phase are passed over, so its faces needn't be those that it has at other thicknesses. The bare film that its change counts from is only metastable, 0.17 J/m² over one that has left the phase, in r²SCAN+rVV10. Its polar shift is only rough, and can be off by up to 40% of the crystal's. It's taken from its middle cations' bonded anions alone, as the film is too thin or too rearranged for their whole cages.", "r²SCAN+rVV10": 6.93, "one-shot HSE06": 7.68, "HSE06": 7.63}], "agreement": {"margin": 0.05, "all methods": {"on_each_member's_sign": {"agree": 3, "disagree": 0}, "on_each_pair's_order": {"agree": 3, "disagree": 0}}, "one-shot HSE06 against r²SCAN+rVV10": {"on_each_member's_sign": {"agree": 3, "disagree": 0}, "on_each_pair's_order": {"agree": 3, "disagree": 0}, "mean_difference": 0.75, "mean_absolute_difference_as_percent_of_the_mean_size": 10.8, "mean_absolute_difference_in_changes_between_members_as_percent_of_their_mean_size": 0.0}, "HSE06 against r²SCAN+rVV10": {"on_each_member's_sign": {"agree": 3, "disagree": 0}, "on_each_pair's_order": {"agree": 3, "disagree": 0}, "mean_difference": 0.707, "mean_absolute_difference_as_percent_of_the_mean_size": 10.2, "mean_absolute_difference_in_changes_between_members_as_percent_of_their_mean_size": 5.6}}}, {"quantity": "the energy of the change from the bare film, in eV for each pair of charges", "methods_and_checks": ["Single points, in VASP unless another code is named, on r²SCAN+rVV10 structures that the learned potential PET-MAD searched, at 0 K with static nuclei. One-shot HSE06 is HSE06's energy and levels on r²SCAN+rVV10's orbitals, without self-consistency. It hasn't been checked against measurements. A search with twice the effort, from another seed, found a lower form, by over 0.02 J/m², in 3 of 34 films with an ending or moved ions that keep their phase. The largest gain was 0.09 J/m², or 8% of their mean surface energy. The records give the forms so found, but a film with no such start may have missed as much."], "members": [{"member": "HfO2", "note": "A film that we count as having left this phase is 0.14 J/m² lower in r²SCAN+rVV10. Any faces with which it leaves its phase are passed over, so its faces needn't be those that it has at other thicknesses. The bare film that its change counts from is only metastable, 0.19 J/m² over one that has left the phase, in r²SCAN+rVV10. Its polar shift is only rough, and can be off by up to 40% of the crystal's. It's taken from its middle cations' bonded anions alone, as the film is too thin or too rearranged for their whole cages.", "r²SCAN+rVV10": -0.686, "r²SCAN": -0.731, "PBEsol": -0.58, "LDA": -0.165, "one-shot HSE06": -0.615, "HSE06": -0.603}, {"member": "ZrO2", "note": "A film that we count as having left this phase is 0.12 J/m² lower in r²SCAN+rVV10. Any faces with which it leaves its phase are passed over, so its faces needn't be those that it has at other thicknesses. The bare film that its change counts from is only metastable, 0.19 J/m² over one that has left the phase, in r²SCAN+rVV10. Its polar shift is only rough, and can be off by up to 40% of the crystal's. It's taken from its middle cations' bonded anions alone, as the film is too thin or too rearranged for their whole cages.", "r²SCAN+rVV10": -0.506, "r²SCAN": -0.544, "PBEsol": -0.273, "LDA": 0.136, "one-shot HSE06": -0.321, "HSE06": -0.314}, {"member": "Hf0.5Zr0.5O2", "note": "A film that we count as having left this phase is 0.11 J/m² lower in r²SCAN+rVV10. Any faces with which it leaves its phase are passed over, so its faces needn't be those that it has at other thicknesses. The bare film that its change counts from is only metastable, 0.17 J/m² over one that has left the phase, in r²SCAN+rVV10. Its polar shift is only rough, and can be off by up to 40% of the crystal's. It's taken from its middle cations' bonded anions alone, as the film is too thin or too rearranged for their whole cages.", "r²SCAN+rVV10": -0.605, "r²SCAN": -0.647, "PBEsol": -0.406, "LDA": 0.026, "one-shot HSE06": -0.438, "HSE06": -0.422}], "agreement": {"margin": 0.03, "all methods": {"on_each_member's_sign": {"agree": 1, "disagree": 1, "too_close_to_tell": 1}, "on_each_pair's_order": {"agree": 3, "disagree": 0}}, "r²SCAN against r²SCAN+rVV10": {"on_each_member's_sign": {"agree": 3, "disagree": 0}, "on_each_pair's_order": {"agree": 3, "disagree": 0}, "mean_difference": -0.0417, "mean_absolute_difference_as_percent_of_the_mean_size": 7.0, "mean_absolute_difference_in_changes_between_members_as_percent_of_their_mean_size": 3.9}, "PBEsol against r²SCAN+rVV10": {"on_each_member's_sign": {"agree": 3, "disagree": 0}, "on_each_pair's_order": {"agree": 3, "disagree": 0}, "mean_difference": 0.179, "mean_absolute_difference_as_percent_of_the_mean_size": 29.9, "mean_absolute_difference_in_changes_between_members_as_percent_of_their_mean_size": 70.6}, "LDA against r²SCAN+rVV10": {"on_each_member's_sign": {"agree": 1, "disagree": 1, "too_close_to_tell": 1}, "on_each_pair's_order": {"agree": 3, "disagree": 0}, "mean_difference": 0.598, "mean_absolute_difference_as_percent_of_the_mean_size": 99.8, "mean_absolute_difference_in_changes_between_members_as_percent_of_their_mean_size": 67.2}, "one-shot HSE06 against r²SCAN+rVV10": {"on_each_member's_sign": {"agree": 3, "disagree": 0}, "on_each_pair's_order": {"agree": 3, "disagree": 0}, "mean_difference": 0.141, "mean_absolute_difference_as_percent_of_the_mean_size": 23.5, "mean_absolute_difference_in_changes_between_members_as_percent_of_their_mean_size": 63.3}, "HSE06 against r²SCAN+rVV10": {"on_each_member's_sign": {"agree": 3, "disagree": 0}, "on_each_pair's_order": {"agree": 3, "disagree": 0}, "mean_difference": 0.153, "mean_absolute_difference_as_percent_of_the_mean_size": 25.5, "mean_absolute_difference_in_changes_between_members_as_percent_of_their_mean_size": 60.6}}}, {"quantity": "the mean surface stress, in N/m", "methods_and_checks": ["Single points, in VASP unless another code is named, on r²SCAN+rVV10 structures that the learned potential PET-MAD searched, at 0 K with static nuclei. One-shot HSE06 is HSE06's energy and levels on r²SCAN+rVV10's orbitals, without self-consistency. It hasn't been checked against measurements. A search with twice the effort, from another seed, found a lower form, by over 0.02 J/m², in 3 of 34 films with an ending or moved ions that keep their phase. The largest gain was 0.09 J/m², or 8% of their mean surface energy. The records give the forms so found, but a film with no such start may have missed as much."], "members": [{"member": "HfO2", "note": "A film that we count as having left this phase is 0.14 J/m² lower in r²SCAN+rVV10. Any faces with which it leaves its phase are passed over, so its faces needn't be those that it has at other thicknesses. The bare film that its change counts from is only metastable, 0.19 J/m² over one that has left the phase, in r²SCAN+rVV10. Its polar shift is only rough, and can be off by up to 40% of the crystal's. It's taken from its middle cations' bonded anions alone, as the film is too thin or too rearranged for their whole cages.", "r²SCAN+rVV10": 2.61}, {"member": "ZrO2", "note": "A film that we count as having left this phase is 0.12 J/m² lower in r²SCAN+rVV10. Any faces with which it leaves its phase are passed over, so its faces needn't be those that it has at other thicknesses. The bare film that its change counts from is only metastable, 0.19 J/m² over one that has left the phase, in r²SCAN+rVV10. Its polar shift is only rough, and can be off by up to 40% of the crystal's. It's taken from its middle cations' bonded anions alone, as the film is too thin or too rearranged for their whole cages.", "r²SCAN+rVV10": 2.37}, {"member": "Hf0.5Zr0.5O2", "note": "A film that we count as having left this phase is 0.11 J/m² lower in r²SCAN+rVV10. Any faces with which it leaves its phase are passed over, so its faces needn't be those that it has at other thicknesses. The bare film that its change counts from is only metastable, 0.17 J/m² over one that has left the phase, in r²SCAN+rVV10. Its polar shift is only rough, and can be off by up to 40% of the crystal's. It's taken from its middle cations' bonded anions alone, as the film is too thin or too rearranged for their whole cages.", "r²SCAN+rVV10": 2.51}]}, {"quantity": "the vacuum's level beside the polarisation's negative face, over that beside its positive one, in eV", "methods_and_checks": ["Single points, in VASP unless another code is named, on r²SCAN+rVV10 structures that the learned potential PET-MAD searched, at 0 K with static nuclei. One-shot HSE06 is HSE06's energy and levels on r²SCAN+rVV10's orbitals, without self-consistency. It hasn't been checked against measurements. A search with twice the effort, from another seed, found a lower form, by over 0.02 J/m², in 3 of 34 films with an ending or moved ions that keep their phase. The largest gain was 0.09 J/m², or 8% of their mean surface energy. The records give the forms so found, but a film with no such start may have missed as much."], "members": [{"member": "HfO2", "note": "A film that we count as having left this phase is 0.14 J/m² lower in r²SCAN+rVV10. Any faces with which it leaves its phase are passed over, so its faces needn't be those that it has at other thicknesses. The bare film that its change counts from is only metastable, 0.19 J/m² over one that has left the phase, in r²SCAN+rVV10. Its polar shift is only rough, and can be off by up to 40% of the crystal's. It's taken from its middle cations' bonded anions alone, as the film is too thin or too rearranged for their whole cages.", "r²SCAN+rVV10": 0.02, "r²SCAN": 0.02, "PBEsol": 0.0, "LDA": 0.0}, {"member": "ZrO2", "note": "A film that we count as having left this phase is 0.12 J/m² lower in r²SCAN+rVV10. Any faces with which it leaves its phase are passed over, so its faces needn't be those that it has at other thicknesses. The bare film that its change counts from is only metastable, 0.19 J/m² over one that has left the phase, in r²SCAN+rVV10. Its polar shift is only rough, and can be off by up to 40% of the crystal's. It's taken from its middle cations' bonded anions alone, as the film is too thin or too rearranged for their whole cages.", "r²SCAN+rVV10": 0.03, "r²SCAN": 0.03, "PBEsol": 0.01, "LDA": 0.02}, {"member": "Hf0.5Zr0.5O2", "note": "A film that we count as having left this phase is 0.11 J/m² lower in r²SCAN+rVV10. Any faces with which it leaves its phase are passed over, so its faces needn't be those that it has at other thicknesses. The bare film that its change counts from is only metastable, 0.17 J/m² over one that has left the phase, in r²SCAN+rVV10. Its polar shift is only rough, and can be off by up to 40% of the crystal's. It's taken from its middle cations' bonded anions alone, as the film is too thin or too rearranged for their whole cages.", "r²SCAN+rVV10": -0.02, "r²SCAN": -0.02, "PBEsol": -0.04, "LDA": -0.03}], "agreement": {"margin": 0.05, "all methods": {"on_each_member's_sign": {"agree": 0, "disagree": 0, "too_close_to_tell": 3}, "on_each_pair's_order": {"agree": 0, "disagree": 0, "too_close_to_tell": 3}}, "r²SCAN against r²SCAN+rVV10": {"on_each_member's_sign": {"agree": 0, "disagree": 0, "too_close_to_tell": 3}, "on_each_pair's_order": {"agree": 0, "disagree": 0, "too_close_to_tell": 3}, "mean_difference": 0.0, "mean_absolute_difference_as_percent_of_the_mean_size": null, "mean_absolute_difference_in_changes_between_members_as_percent_of_their_mean_size": null}, "PBEsol against r²SCAN+rVV10": {"on_each_member's_sign": {"agree": 0, "disagree": 0, "too_close_to_tell": 3}, "on_each_pair's_order": {"agree": 0, "disagree": 0, "too_close_to_tell": 3}, "mean_difference": -0.02, "mean_absolute_difference_as_percent_of_the_mean_size": null, "mean_absolute_difference_in_changes_between_members_as_percent_of_their_mean_size": null}, "LDA against r²SCAN+rVV10": {"on_each_member's_sign": {"agree": 0, "disagree": 0, "too_close_to_tell": 3}, "on_each_pair's_order": {"agree": 0, "disagree": 0, "too_close_to_tell": 3}, "mean_difference": -0.0133, "mean_absolute_difference_as_percent_of_the_mean_size": null, "mean_absolute_difference_in_changes_between_members_as_percent_of_their_mean_size": null}}}, {"quantity": "the polar shift in the film's middle, as a percentage of the crystal's", "methods_and_checks": ["Single points, in VASP unless another code is named, on r²SCAN+rVV10 structures that the learned potential PET-MAD searched, at 0 K with static nuclei. One-shot HSE06 is HSE06's energy and levels on r²SCAN+rVV10's orbitals, without self-consistency. It hasn't been checked against measurements. A search with twice the effort, from another seed, found a lower form, by over 0.02 J/m², in 3 of 34 films with an ending or moved ions that keep their phase. The largest gain was 0.09 J/m², or 8% of their mean surface energy. The records give the forms so found, but a film with no such start may have missed as much."], "members": [{"member": "HfO2", "note": "A film that we count as having left this phase is 0.14 J/m² lower in r²SCAN+rVV10. Any faces with which it leaves its phase are passed over, so its faces needn't be those that it has at other thicknesses. The bare film that its change counts from is only metastable, 0.19 J/m² over one that has left the phase, in r²SCAN+rVV10. Its polar shift is only rough, and can be off by up to 40% of the crystal's. It's taken from its middle cations' bonded anions alone, as the film is too thin or too rearranged for their whole cages."}, {"member": "ZrO2", "note": "A film that we count as having left this phase is 0.12 J/m² lower in r²SCAN+rVV10. Any faces with which it leaves its phase are passed over, so its faces needn't be those that it has at other thicknesses. The bare film that its change counts from is only metastable, 0.19 J/m² over one that has left the phase, in r²SCAN+rVV10. Its polar shift is only rough, and can be off by up to 40% of the crystal's. It's taken from its middle cations' bonded anions alone, as the film is too thin or too rearranged for their whole cages."}, {"member": "Hf0.5Zr0.5O2", "note": "A film that we count as having left this phase is 0.11 J/m² lower in r²SCAN+rVV10. Any faces with which it leaves its phase are passed over, so its faces needn't be those that it has at other thicknesses. The bare film that its change counts from is only metastable, 0.17 J/m² over one that has left the phase, in r²SCAN+rVV10. Its polar shift is only rough, and can be off by up to 40% of the crystal's. It's taken from its middle cations' bonded anions alone, as the film is too thin or too rearranged for their whole cages."}]}]}